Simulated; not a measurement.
{"formula": "SrYNiO4", "space_group": "I4mm", "property": "electric field gradients and quadrupole couplings", "method": {"name": "r²SCAN+U (U = 2.4 eV on Ni)", "program": "our DFT code", "known_error": "In our tests on 74 crystals, none a known magnet or with a U, 83 quadrupole couplings lay typically 10% from the measured ones, but small ones can be far off, and in four salts with nearly degenerate d orbitals Fe's Mössbauer splittings were mostly 1.6 to 3 times too large."}, "notes": ["The gradients are for atoms at rest. Vzz is the tensor's principal value of largest size. A coupling is the size of eQVzz/h, for the isotope's tabulated quadrupole moment Q (Stone, IAEA, INDC(NDS)-0833, 2021). A site's number counts its element's sites in the structure's order.", "The gradient at Ni is less sure than the known error says. In our repeats of gradients over 0.3 × 10²¹ V/m² that passed our other checks, our DFT code's and VASP's sizes differed by over a quarter at 17 of 48 sites of Ni and 12 of 44 of Ir, against 4% of all others.", "The gradients are those of the magnetic state, whose order, uneven filling of the orbitals or slight distortion can give a site a gradient or an asymmetry that the structure's symmetry forbids. Where it makes a site's atoms differ, the largest is given. An NQR line leaves out the hyperfine field of that order, which would split it.", "The remaining notes are on the crystal's structure and ground state.", "r²SCAN+U can choose the wrong magnetic order, or give one to a crystal that really has none."], "caution": "Some of these results are doubtful; see the notes after them.", "structure": {"cell": {"a": 3.75, "c": 12.083}, "sites": [["Sr", "2a", 0, 0, 0], ["Y", "2a", 0, 0, 0.2801], ["Ni", "2a", 0, 0, 0.6404], ["O", "2a", 0, 0, 0.4653], ["O", "2a", 0, 0, 0.8047], ["O", "4b", 0, 0.5, 0.1548]], "relaxed_in": "r²SCAN+U (U = 2.4 eV on Ni)", "starting_structure": "a guess, made by putting other elements into another crystal's structure, and relaxing or resizing it with learned potentials"}, "values": {"sites": {"Sr": {"Vzz_1e21_V_per_m2": -3.65, "asymmetry": 0.0, "isotope": "87Sr", "quadrupole_coupling_size_MHz": 26.9, "highest_NQR_line_MHz": 4.49}, "Y": {"Vzz_1e21_V_per_m2": -8.66, "asymmetry": 0.0}, "Ni": {"Vzz_1e21_V_per_m2": 1.01, "asymmetry": 0.0, "isotope": "61Ni", "quadrupole_coupling_size_MHz": 3.97, "highest_NQR_line_MHz": 1.98}, "O1": {"Vzz_1e21_V_per_m2": 5.34, "asymmetry": 0.0, "Vzz_axis": "along c (along its bonds to Ni and Y)", "isotope": "17O", "quadrupole_coupling_size_MHz": 3.31, "highest_NQR_line_MHz": 0.993}, "O2": {"Vzz_1e21_V_per_m2": 4.84, "asymmetry": 0.0, "Vzz_axis": "along c (towards a neighbouring Ni)", "isotope": "17O", "quadrupole_coupling_size_MHz": 2.99, "highest_NQR_line_MHz": 0.898}, "O3": {"Vzz_1e21_V_per_m2": 11.7, "asymmetry": 0.03, "Vzz_axis": "at right angles to c (towards a neighbouring Ni)", "isotope": "17O", "quadrupole_coupling_size_MHz": 7.22, "highest_NQR_line_MHz": 2.17}}}, "ground_state": {"method": "r²SCAN+U", "program": "our DFT code", "energy_above_hull_meV_per_atom": 51, "magnetic_order": "ferromagnetic", "kind_of_order_is_decided_in_this_method": false}, "notes_on_the_results": {"notes": ["By Löwdin's projections, O1's p orbital along the axis of Vzz holds 1.59 electrons, and the two across it 1.71 each on average; O2's p orbital along the axis of Vzz holds 1.57 electrons, and the two across it 1.71 each on average; O3's p orbital along the axis of Vzz holds 1.51 electrons, and the two across it 1.76 each on average. These counts move charge from anions to cations, so they compare only between sites with like neighbours, and to about 0.03 electron. In our tests such counts followed large changes of a gradient, but not always those of about 10%.", "At Sr, Y and Ni, a coarser mesh of k-points may change the gradient by up to a quarter, or by 0.04 × 10²¹ V/m² where it is small.", "The remaining notes are on the crystal's structure and ground state.", "The magnetic order is undecided, since the lowest states are too close to rank with confidence.", "The Ni ions lie on a symmetry axis and, by a rough count from the net moment, may have their d level partly filled, and no run started from a Jahn–Teller distortion that alternates from ion to ion. So r²SCAN+U could have missed a gap that needs such a distortion, or an order of the orbitals or charges.", "The electrons with a U may settle in several states, and this is the lowest that a search found in this cell.", "The crystal comes out as a metal with its U, which suits insulators: a U favours moments, and an order of charges or orbitals that would open a gap can be missed."]}, "run_times": {"this_property": ["Our DFT code, r²SCAN+U single point with electric field gradients, 2 runs (7 atoms, spin-polarised): 39 s (2,304 k-points) and 57 s (6,561 k-points) on 16 vCPUs (AMD EPYC).", "Our DFT code, r²SCAN+U single point (7 atoms, 1,024 k-points, spin-polarised): 57 s on 4 vCPUs (AMD EPYC).", "Together these used 29 vCPU-minutes."]}}